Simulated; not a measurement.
{"formula": "AgIn2AsS2", "space_group": "I-4m2", "property": "point defect", "of": {"defect": "N on S's site"}, "method": {"name": "r²SCAN+rVV10 supercell at one k-point, searched from several starting structures in PBEsol, corrected for its size, and set against HSE06's band edges", "program": "VASP 6.6.1, with our DFT code for the band edges and the permittivity, and pydefect 0.10.1 for the correction", "known_error": "Twenty-four acceptors' levels were 0.26 eV from measured ones on average, and mostly too deep, and localised holes were up to 0.8 eV too deep; formation energies were 0.5 eV off for Schottky and Frenkel pairs, nearly all in halides, and a like calculation of neutral oxygen vacancies was 0.8 eV off."}, "notes": ["The remaining notes are on the crystal's structure and ground state.", "r²SCAN+rVV10 puts Cu's and Ag's filled d levels too high, so such a compound's gap is typically 0.6 to 1.1 eV too narrow, and can close."], "caution": "Some of these results are doubtful; see the notes after them.", "values": {"host_band_gap_eV": 0.8, "stable_charges": [0, -1], "further_charges_may_be_stable": true, "transition_levels": [{"charges": "0/-1", "above_valence_band_eV": 0.56, "below_conduction_band_eV": 0.23, "kind": "hole localised at the defect"}], "formation_energy_with_fermi_level_at_valence_band_top_eV": {"+1": 4.03, "0": 3.3, "-1": 3.87}, "formation_energy_with_fermi_level_in_mid_gap_eV": 3.3, "growth_for_these_energies": {"favours_the_defect": "most", "chemical_potentials_from_elements_at_0_K_eV": {"N": -1.03, "S": -0.83}, "in_equilibrium_with": ["the phases into which the crystal would decompose, in its place", "elemental Ag", "elemental As", "N₂ gas at 1000 K and 1 bar", "solid InAs from the Materials Project", "solid AgIn₅S₈ from the Materials Project"]}, "unpaired_electrons": {"0": 1, "-1": 0}}, "structure": {"cell": {"a": 4.153, "c": 17.762}, "sites": [["Ag", "2a", 0, 0, 0], ["In", "4e", 0, 0, 0.3378], ["As", "2c", 0, 0.5, 0.25], ["S", "4f", 0, 0.5, 0.5826]], "relaxed_in": "r²SCAN+rVV10", "starting_structure": "a calculated one, made by putting other elements into a structure from the Materials Project or the Crystallography Open Database and relaxing it with the learned potential PET-OMat"}, "ground_state": {"method": "r²SCAN+rVV10", "program": "our DFT code", "energy_above_hull_meV_per_atom": 54, "magnetic_order": "none"}, "notes_on_the_results": {"notes": ["Charges from +1 to −1 were calculated, in a supercell of 54 atoms whose images lie 12.5 Å apart. There, at one mean-value k-point, away from Γ, VASP relaxed ten defect structures with PBEsol, and then, with r²SCAN+rVV10, the best at each charge that the defect held. A relaxation stops, often at its first step in the second functional, once it is predicted to gain under 4 meV more in the first or 8 meV in the second, and that gain is counted. One that runs out of steps may have up to 50 meV left. The size correction (after Kumagai and Oba) uses a static permittivity of 9.9 to 12.2 by axis, from our DFT code's perturbation theory with r²SCAN. That functional gives this crystal a direct gap of only 0.28 eV, so the permittivity is a rough one, from a coarse k-mesh that avoids the points of high symmetry.", "Aligned by the mean electrostatic potential, HSE06's valence-band top lies 0.35 eV below r²SCAN+rVV10's, and its conduction-band bottom 0.21 eV above r²SCAN+rVV10's, whose gap is 0.23 eV with the supercell's settings. Unless it is said below, a deep level stays put while those edges move, so its depth changes by that edge's shift.", "At the level (0/−1) the hole is localised on and around one N (one with 2 Ag and 2 In neighbours). Its energy is taken from the orbital that it empties, in the distorted cell with that orbital filled, since r²SCAN would spread it out, and moves with the valence-band top from r²SCAN to HSE06. In our tests holes that spread this far over their neighbours came out 0.2 to 0.3 eV too deep in a cell of the usual size. It isn't known whether the defect can turn positive, since no starting structure put a second hole into the first one's distortion.", "At a charge of −1, it has 2 In at 2.11 Å and 2 Ag at 2.19 to 2.23 Å, where S had 2 In at 2.51 Å and 2 Ag at 2.54 Å. At a charge of 0 the defect has the localised hole. 25% of its orbital is on one N, with 44% in all on two Ag nearby. The N's 2 bonds to In, of 2.11 Å, lengthen by 0.05 Å, and its 2 bonds to Ag, of 2.19 to 2.23 Å, shorten by between 0.03 and 0.07 Å.", "These energies put the crystal 54 meV per atom above its competing phases of other formulas, so it is taken as level with them, which narrows the chemical potentials' range or fixes them.", "The following capture's numbers are only for information, and aren't settled, since the carrier is loosely trapped, and in GaN such a one's emission came out 0.8 eV too low. At a charge of 0 the defect can capture an electron from the conduction-band bottom, which frees 0.23 eV. The atoms then move, by 6.1 amu^½ Å in mass-weighted distance, and give 0.21 eV to phonons, so the emission peaks at 0.03 eV. Of that relaxation, 0.06 eV is the correction for the cell's size, mostly for the ions' polarisation beyond it. The motion and its forces are only those within the cell. By the forces that set off that motion, the phonons' mean energy is 30 meV, and so the Huang–Rhys factor is 6.9. That makes the band 0.18 eV wide at half its height in the cold, and 0.26 eV at 300 K. The two states' parabolas cross 0.00 eV up, which is the classical barrier to capture without light. Any error in HSE06's gap passes into these energies.", "N₂ is taken as no richer than at 1000 K and 1 bar, and all else is at 0 K. No growth is in equilibrium with so unstable a crystal. Its own atoms' chemical potentials are on average 0.05 eV higher than those that are used, and one element's may be many times that, which would shift the formation energies, but not the levels.", "At a charge of +1, where it isn't stable, the last carriers may be the band's own, which only so small a cell holds near the defect. Only the nearest neighbours are listed, so longer bonds may be left out."]}, "run_times": {"this_property": ["Our DFT code, r²SCAN single point, 2 runs (6 atoms): 6 s (64 k-points) and 10 s (243 k-points) on 4 vCPUs (Intel Xeon).", "Our DFT code, r²SCAN single point with band energies, 3 runs (6 atoms, 144 k-points): from 9 s (bands at 3 k-points) to 32 s (bands at 87 k-points) on 4 vCPUs, summing to 57 s.", "Our DFT code, HSE06 single point, 2 runs (6 atoms, 147 k-points): 35 to 60 s each on 16 vCPUs (AMD EPYC).", "Our DFT code, HSE06 single point with band energies (6 atoms, 147 k-points, bands at 3 k-points): 84 s on 16 vCPUs (AMD EPYC).", "Our DFT code, r²SCAN single point with band energies (6 atoms, 147 k-points, bands at 4 k-points): 7 s on 4 vCPUs (AMD EPYC).", "Our DFT code, r²SCAN DFPT permittivity and Born charges with their ground state (6 atoms, 64 k-points): 3.4 min on 4 vCPUs (AMD EPYC).", "Our DFT code, r²SCAN DFPT Γ-point phonons with their ground state (6 atoms, 64 k-points): 12 min on 4 vCPUs (AMD EPYC).", "pydefect, finite-size charge corrections, 13 runs: 2 to 3 s each on 4 vCPUs (AMD EPYC), summing to 31 s.", "Its runs, timed or not, include those on the perfect crystal, and any on an element, but not those behind its hull of competing phases."]}}